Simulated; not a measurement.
{"formula": "HfZnAl", "space_group": "P-6m2", "property": "electric field gradients and quadrupole couplings", "method": {"name": "r²SCAN", "program": "dft", "known_error": "In our tests on 74 crystals, 83 quadrupole couplings of various elements lay typically 10% from the measured ones, and within 25% four times in five, though small ones can be far off."}, "notes": ["The gradients are for atoms at rest. Vzz is the tensor's principal value of largest size. A coupling is the size of eQVzz/h, for the isotope's tabulated quadrupole moment Q (Stone, IAEA, INDC(NDS)-0833, 2021).", "Spin–orbit coupling is left out, which can move the gradients at and beside Hf. In our tests it moved some heavy elements' by next to nothing, and Bi's in Bi₂Se₃ by over half."], "caution": "Some of these results are doubtful; see the notes after them.", "values": {"sites": {"Hf": {"Vzz_1e21_V_per_m2": -29.8, "asymmetry": 0.0, "isotope": "177Hf", "quadrupole_coupling_size_MHz": 2427, "highest_NQR_line_MHz": 520}, "Zn": {"Vzz_1e21_V_per_m2": 3.26, "asymmetry": 0.0, "isotope": "67Zn", "quadrupole_coupling_size_MHz": 9.62, "highest_NQR_line_MHz": 2.89}, "Al": {"Vzz_1e21_V_per_m2": 1.65, "asymmetry": 0.0, "Vzz_axis": "along c", "isotope": "27Al", "quadrupole_coupling_size_MHz": 5.86, "highest_NQR_line_MHz": 1.76}}}, "structure": {"cell": {"a": 4.311, "c": 3.146}, "sites": [["Hf", "1a", 0, 0, 0], ["Zn", "1d", "1/3", "2/3", 0.5], ["Al", "1f", "2/3", "1/3", 0.5]], "relaxed_in": "r²SCAN", "starting_structure": "a calculated one from the Alexandria database"}, "ground_state": {"method": "r²SCAN", "program": "dft", "energy_above_hull_meV_per_atom": 18, "magnetic_order": "none"}, "notes_on_the_results": {"notes": ["By Löwdin's projections, Al's p orbital along the axis of Vzz holds 0.83 electrons, and the two across it 0.99 each on average. These counts move charge from anions to cations, so they compare only between sites with like neighbours, and to about 0.03 electron. In our tests an imbalance of under 0.2 electron followed the gradient poorly.", "At Hf and Zn, a coarser mesh of k-points may change the gradient by up to a quarter, or by 0.04 × 10²¹ V/m² where it is small.", "The remaining notes are on the crystal's structure and ground state.", "The crystal lies 18 meV per atom above another structure of this formula, one from the Materials Project in space group Imma."]}, "run_times": {"this_property": ["r²SCAN single point with electric field gradients (3 atoms, 23,660 k-points): 20 s on 16 vCPUs (AMD EPYC).", "r²SCAN single point with electric field gradients (3 atoms, 9,386 k-points): 23 s on 4 vCPUs (AMD EPYC).", "r²SCAN single point (3 atoms, 5,376 k-points): 16 s on 4 vCPUs (AMD EPYC).", "Together these used 7.9 vCPU-minutes."]}}